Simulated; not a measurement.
{"formula": "Tl3ErBi2Se6", "space_group": "C2/m", "property": "electric field gradients and quadrupole couplings", "method": {"name": "r²SCAN+rVV10", "program": "our DFT code", "known_error": "In our tests on 74 crystals, 83 quadrupole couplings of various elements lay typically 10% from the measured ones, and within 25% four times in five, though small ones can be far off."}, "notes": ["The gradients are for atoms at rest. Vzz is the tensor's principal value of largest size. A coupling is the size of eQVzz/h, for the isotope's tabulated quadrupole moment Q (Stone, IAEA, INDC(NDS)-0833, 2021, and for Bi arXiv:2503.19488). A site's number counts its element's sites in the structure's order. The gradients are calculated with harder PAW data than usual, which can change the gradients at elements other than Bi by about a tenth.", "Spin–orbit coupling is left out, which can move the gradients at and beside Tl and Bi. In our tests it moved some heavy elements' by next to nothing, and Bi's in Bi₂Se₃ by over half.", "Any hyperfine field from the 4f moments of Er is left out.", "The remaining notes are on the crystal's structure and ground state.", "Er is calculated as trivalent, with its 4f electrons held in the core, so their moment and levels are left out. Its PAW file is pslibrary's, regenerated with an added f projector that was set by agreement with VASP.", "Without spin–orbit coupling, the gap in r²SCAN+rVV10 of a compound of Pb, Bi or Po can be far wider than the real one, as it is in PbTe and Bi₂Te₃.", "With spin–orbit coupling a gap in r²SCAN+rVV10 is usually too narrow, so it needn't be nearer the real one than the gap without.", "The ground state's values with spin–orbit coupling are our DFT code's without it, plus the changes that VASP finds in r²SCAN, since our DFT code can't add it with our PAW files that hold 4f electrons in the core."], "caution": "The crystal's structure or ground state is in some doubt; see the notes after the results.", "values": {"sites": {"Tl1": {"Vzz_1e21_V_per_m2": -6.31, "asymmetry": 0.62}, "Tl2": {"Vzz_1e21_V_per_m2": -5.97, "asymmetry": 0.26}, "Er": {"Vzz_1e21_V_per_m2": null}, "Bi": {"Vzz_1e21_V_per_m2": -3.11, "asymmetry": 0.03, "Vzz_axis": "at 56° to its shortest bond (to Se)", "isotope": "209Bi", "quadrupole_coupling_size_MHz": 31.7, "highest_NQR_line_MHz": 5.28}, "Se1": {"Vzz_1e21_V_per_m2": -13.8, "asymmetry": 0.03}, "Se2": {"Vzz_1e21_V_per_m2": -13.7, "asymmetry": 0.03}}}, "structure": {"cell": {"a": 7.278, "b": 12.61, "c": 7.968, "beta": 107.71}, "sites": [["Tl", "2a", 0, 0, 0], ["Tl", "4g", 0, 0.3319, 0], ["Er", "2d", 0, 0.5, 0.5], ["Bi", "4h", 0, 0.1663, 0.5], ["Se", "4i", 0.2475, 0, 0.7128], ["Se", "8j", 0.232, 0.3382, 0.712]], "relaxed_in": "r²SCAN+rVV10", "starting_structure": "a calculated one from the Alexandria database"}, "ground_state": {"method": "r²SCAN+rVV10", "program": "our DFT code", "energy_above_hull_meV_per_atom": 3, "magnetic_order_without_4f_moments": "none"}, "notes_on_the_results": {"notes": ["In 10²¹ V/m², Vzz comes out as +1.98 (asymmetry 0.14) at Er. That isn't given as a value, since the 4f electrons are frozen as a round shell, which leaves out their own gradient.", "By Löwdin's projections, Bi's p orbital along the axis of Vzz holds 0.76 electrons, and the two across it 0.75 each on average. These counts move charge from anions to cations, so they compare only between sites with like neighbours, and to about 0.03 electron. In our tests an imbalance of under 0.2 electron followed the gradient poorly.", "The remaining notes are on the crystal's structure and ground state.", "The ground state's band edges weren't searched for again with spin–orbit coupling, so its gap with that may be too wide."]}, "run_times": {"this_property": ["Our DFT code, r²SCAN+rVV10 single point with electric field gradients (12 atoms, 5×5×5 k-mesh, 800 eV cutoff): 17 s on 16 vCPUs (AMD EPYC).", "Our DFT code, r²SCAN+rVV10 single point (12 atoms, 5×5×5 k-mesh): 10 s on 16 vCPUs (AMD EPYC).", "Together these used 7.2 vCPU-minutes."]}}